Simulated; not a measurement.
{"formula": "MoTe2", "space_group": "P6_3/mmc", "property": "a dopant's or impurity's charge states, levels and formation energy", "of": {"defect": "B on Mo's site"}, "series": ["Guests on Mo's site in MoTe2 (P6_3/mmc)", "B on Mo's site in different crystals"], "results": {"r²SCAN+rVV10": {"method": {"name": "r²SCAN+rVV10 supercell at one k-point, searched from several starting structures in PBEsol, corrected for its size, and set against HSE06's band edges, with the energies of the states that are stable or nearly so from a larger supercell of 114 atoms at four k-points", "program": "VASP 6.6.1 for the supercells and the alignment of the band edges, and our DFT code for the host's permittivities, gap in HSE06 and competing phases, with our own scripts for the search, the relaxations and the size correction", "known_error": "As it's run here, 23 levels of single acceptors were 0.20 eV from measured ones on average, or 48% of their mean depth, and mostly too deep. It gave no value for 1 more, which may be the harder ones. The tests of the method as it's run here weren't blind: the calculation, and our rules for which values count, were refined after results on those cases had been seen, though nothing was fitted to them. With earlier builds and no larger supercell, a blind test missed our pass mark on 15 acceptors, whose depths were 0.20 eV from measured ones on average (75% of the mean depth), and mostly too large. Formation energies were checked only for 8 interstitial 3d metals in Si, and were 0.43 eV (16%) from measured ones on average, and mostly too low.", "formation_energies": "They are VASP's, all raised by 0.01 eV, which is our DFT code's difference from it on single points at a charge of −1, each with its own elements. That is because VASP's PAW files here are lighter."}, "values": {"host_band_gap_in_HSE06_eV": 1.19, "stable_charges": [1, 0, -1, -2], "transition_levels": [{"charges": "+1/0", "above_valence_band_eV": 0.12, "below_conduction_band_eV": 1.07}, {"charges": "0/-1", "above_valence_band_eV": 0.59, "below_conduction_band_eV": 0.6}, {"charges": "-1/-2", "above_valence_band_eV": 0.89, "below_conduction_band_eV": 0.3}], "formation_energy_with_fermi_level_at_valence_band_top_eV": {"+1": 3.22, "0": 3.34, "-1": 3.93, "-2": 4.82, "-3": 6.04}, "formation_energy_with_fermi_level_in_mid_gap_eV": 3.34, "growth_for_these_energies": {"favours_the_defect": "most", "in_equilibrium_with": ["elemental Te", "solid MoB₂ from the Materials Project"]}, "unpaired_electrons": {"+1": 0, "0": null, "-1": null, "-2": 1}, "capture_of_a_carrier": {"charge_before": 0, "captures": "electron", "zero_phonon_line_eV": 0.6, "relaxation_energy_eV": 0.08, "mean_phonon_energy_meV": null, "huang_rhys_factor": null, "classical_barrier_to_nonradiative_capture_eV": null, "emission_peak_if_radiative_eV": 0.53, "emission_width_at_300_K_eV": 0.15}}, "bader_charges": {"method": "Bader's partition of r²SCAN+rVV10's density in our DFT code, on VASP's structures and spins, in units of e. They are usually much smaller than formal charges.", "by_the_cell's_charge": {"+1": {"guest": -0.04, "atom_that_it_replaces": 0.68, "nearest_neighbours": [{"element": "Te", "count": 4, "mean_charge": -0.16, "in_the_perfect_crystal": -0.34}]}, "0": {"guest": -0.04, "atom_that_it_replaces": 0.68, "nearest_neighbours": [{"element": "Te", "count": 4, "in_the_perfect_crystal": -0.34}]}, "−1": {"guest": -0.04, "atom_that_it_replaces": 0.68, "nearest_neighbours": [{"element": "Te", "count": 4, "mean_charge": -0.21, "in_the_perfect_crystal": -0.34}]}, "−2": {"guest": -0.04, "atom_that_it_replaces": 0.68, "nearest_neighbours": [{"element": "Te", "count": 4, "mean_charge": -0.24, "in_the_perfect_crystal": -0.34}]}}}, "second_code": {"method": "Our DFT code repeated the stable states in r²SCAN+rVV10 as single points on VASP's structures and spins, with its own PAW files and its own energies of the elements. It then searched each for a lower electronic state, with the spin free and the atoms held. The structures, the band edges, any change in a larger supercell and any hydrogen-like estimate are taken from the first calculation, so those aren't checked.", "levels_above_valence_band": {"(+1/0)": {"VASP_eV": 0.12, "dft_eV": 0.12, "difference_as_percent_of_the_gap": 0.2}, "(0/−1)": {"VASP_eV": 0.59, "dft_eV": 0.59, "difference_as_percent_of_the_gap": 0.4}, "(−1/−2)": {"VASP_eV": 0.89, "dft_eV": 0.89, "difference_as_percent_of_the_gap": 0.0}}, "formation_energy_from_the_elements_in_mid_gap": {"VASP_eV": 4.01, "dft_eV": 4.02, "difference_as_percent": 0.4}, "search_by_charge": {"+1": "It found no state more than 0.05 eV lower.", "0": "It found no state more than 0.05 eV lower.", "−1": "It found no state more than 0.05 eV lower.", "−2": "It found no state more than 0.05 eV lower."}}, "g0w0": {"method": "Our DFT code ran G₀W₀ from r²SCAN, without spin–orbit coupling, on the host's own cell, with a k-mesh of 5×5×2, and on the defect's closed shells, with the supercell's 54 sites and one k-point. A closed shell's quasiparticle gives the level with the atoms held, and our own code corrects that for the cell's size, taking its charge as a point. It also adds the change that treating the layers as dielectric slabs makes to r²SCAN+rVV10's level in that cell. VASP's energy of the relaxation that follows is added where an electron leaves, and subtracted where one arrives. A level that takes several electrons at once is the mean of its steps. These levels weren't converged in the cell's size or checked against measurements, and a d or f level can depend strongly on the functional from which G₀W₀ starts.", "host's_gap_eV": 1.09, "levels": {"(+1/0)": {"r²SCAN+rVV10's_level_as_percent_of_HSE06's_gap": 10, "G₀W₀'s_level_above_its_valence_band_eV": -0.01, "as_percent_of_its_gap": -1, "steps": [{"from_charge": 1, "to_charge": 0, "G₀W₀'s_level_with_the_atoms_held_eV": 0.35, "r²SCAN+rVV10's_relaxation_energy_eV": 0.09, "change_in_a_larger_supercell_eV": -0.27}]}}}}, "HSE06": {"method": {"name": "HSE06 supercell at one k-point, with the atoms relaxed from where r²SCAN+rVV10 left them after a search in PBEsol, and corrected for its size, with r²SCAN+rVV10's changes of energy in a larger supercell of 114 atoms at four k-points", "program": "Our DFT code, after the semilocal runs in VASP 6.6.1, with our own scripts for the search, the relaxations and the size correction", "known_error": "As it's run here, 22 levels of single acceptors were 0.12 eV from measured ones on average, or 29% of their mean depth. It gave no value for 2 more, which may be the harder ones. The tests of the method as it's run here weren't blind: the calculation, and our rules for which values count, were refined after results on those cases had been seen, though nothing was fitted to them."}, "values": {"host_band_gap_eV": 1.21, "stable_charges": null, "transition_levels": [{"charges": "0/-1", "above_valence_band_eV": null, "below_conduction_band_eV": null}, {"charges": "-1/-2", "above_valence_band_eV": null, "below_conduction_band_eV": null}]}}, "DD-RSH-CAM": {"method": {"name": "DD-RSH-CAM supercell at one k-point, with the atoms relaxed from where r²SCAN+rVV10 left them after a search in PBEsol, and corrected for its size, with r²SCAN+rVV10's changes of energy in a larger supercell of 114 atoms at four k-points", "program": "Our DFT code, after the semilocal runs in VASP 6.6.1, with our own scripts for the search, the relaxations and the size correction", "known_error": "As it's run here, 20 levels of single acceptors were 0.53 eV from measured ones on average, or 122% of their mean depth, and mostly too deep. We count that as a miss. It gave no value for 4 more, which may be the harder ones. The tests of the method as it's run here weren't blind: the calculation, and our rules for which values count, were refined after results on those cases had been seen, though nothing was fitted to them."}, "values": {"host_band_gap_eV": 1.14, "stable_charges": null, "transition_levels": [{"charges": "0/-1", "above_valence_band_eV": null, "below_conduction_band_eV": null}, {"charges": "-1/-2", "above_valence_band_eV": null, "below_conduction_band_eV": null}]}}}, "formation_energy_from_the_elements_in_mid_gap": {"about": "The guest comes from its element at 0 K, and any atom that it replaces returns to its own, so no compound limits their chemical potentials. The Fermi level is in the middle of HSE06's gap, and each method has its own lowest charge there. The elements have r²SCAN's structures and magnetic orders in each method, but for weak moments and moves worth under 0.05 eV, and any change that r²SCAN found in a larger supercell is added in each. Unless it's noted otherwise, the r²SCAN and rev-vdW-DF2 values are VASP's, shifted by our DFT code's difference from it on single points in r²SCAN. The HSE06 value comes from the same code and supercells as its levels, with no dispersion forces. The rev-vdW-DF2 value comes from single points in VASP on r²SCAN's structures and spins, at each charge within 0.5 eV of the lowest in r²SCAN. HSE06's and rev-vdW-DF2's formation energies haven't been checked against measurements.", "r²SCAN+rVV10": {"program": "VASP, shifted towards our DFT code", "charge": -1, "energy_eV": 4.02}, "HSE06": {"no_value": "It isn't settled in this method."}, "rev-vdW-DF2": {"program": "VASP, shifted towards our DFT code", "charge": -1, "energy_eV": 3.9}, "agreement": {"on_the_sign": "they agree", "spread_eV": 0.12, "spread_as_percent_of_the_mean_size": 3}}, "explaining_quantities": {"about": "These are for the first supercell, and the charges that came out stable, except those whose energy is only an estimate. Each functional relaxes from the last one's structure, and stops once it's predicted to gain under 8 meV more (16 in r²SCAN, after its first step), so distances may be a few hundredths of an Å off its own minimum, or still the last one's. One k-point can split bonds that should be equal, by as much as 6% for a soft centre in a narrow gap, and so a splitting of that size doesn't show a real distortion. A guest's move off its site may be false too. Orbitals are Kohn–Sham ones at the supercell's one k-point, which misses the band edges, and count from that functional's own valence-band top with no correction for the cell's charge, so they aren't transition levels. The nearest atoms needn't all be bonded.", "host_band_edges_on_r²SCAN+rVV10's_structure_with_the_mean_potentials_aligned": {"r²SCAN+rVV10": {"valence_band_top_eV": 0.0, "conduction_band_bottom_eV": 0.86}, "HSE06": {"valence_band_top_eV": -0.25, "conduction_band_bottom_eV": 0.94}}, "host_static_permittivity_in_r²SCAN_principal_values": [8.9, 20.4, 20.4], "r²SCAN+rVV10": {"moments_and_shares": "within VASP's atomic spheres", "nearest_atoms_of_the_replaced_atom_Å": {"Te": [2.72, 2.72, 2.72, 2.72, 2.72, 2.72]}, "by_charge": {"+1": {"nearest_atoms_Å": {"Te": [2.24, 2.26, 2.26, 2.32], "Mo": [3.47, 3.48]}, "guest_off_its_site_Å": 0.95, "largest_move_of_a_host_atom_Å": 0.94, "the_cell's_moment_μB": 0, "highest_filled_orbital": {"eV": -0.13, "percent_on_the_guest": 0}, "lowest_empty_orbital": {"eV": 0.2, "percent_on_the_guest": 1}}, "0": {"is_settled": false, "nearest_atoms_Å": {"Te": [2.24, 2.26, 2.26, 2.3], "Mo": [3.48, 3.48]}, "guest_off_its_site_Å": 0.95, "largest_move_of_a_host_atom_Å": 0.98, "the_cell's_moment_μB": 1, "moment_on_the_guest_μB": 0.01, "highest_filled_orbital": {"eV": 0.09, "percent_on_the_guest": 1}, "lowest_empty_orbital": {"eV": 0.44, "percent_on_the_guest": 1}}, "-1": {"is_settled": false, "nearest_atoms_Å": {"Te": [2.23, 2.26, 2.26, 2.32], "Mo": [3.45, 3.45]}, "largest_move_of_a_host_atom_Å": 0.88, "the_cell's_moment_μB": 2, "moment_on_the_guest_μB": 0.01, "highest_filled_orbital": {"eV": 0.4, "percent_on_the_guest": 0}, "lowest_empty_orbital": {"eV": 0.65, "percent_on_the_guest": 1}}, "-2": {"nearest_atoms_Å": {"Te": [2.23, 2.26, 2.27, 2.32], "Mo": [3.46, 3.47]}, "guest_off_its_site_Å": 0.89, "largest_move_of_a_host_atom_Å": 0.88, "the_cell's_moment_μB": 1, "moment_on_the_guest_μB": 0.0, "highest_filled_orbital": {"eV": 0.57, "percent_on_the_guest": 1}, "lowest_empty_orbital": {"eV": 0.97, "percent_on_the_guest": 0}}}}, "HSE06": {"moments_and_shares": "Hirshfeld's and Voronoi's, in our DFT code", "nearest_atoms_of_the_replaced_atom_Å": {"Te": [2.7, 2.7, 2.71, 2.71, 2.71, 2.71]}, "by_charge": {"0": {"is_settled": false, "nearest_atoms_Å": {"Te": [2.23, 2.25, 2.25, 2.28], "Mo": [3.47, 3.49]}, "guest_off_its_site_Å": 0.97, "largest_move_of_a_host_atom_Å": 0.97, "the_cell's_moment_μB": 1, "moment_on_the_guest_μB": 0.01, "highest_filled_orbital": {"eV": -0.06, "percent_on_the_guest": 1}, "lowest_empty_orbital": {"eV": 0.75, "percent_on_the_guest": 2}}, "-1": {"is_settled": false, "nearest_atoms_Å": {"Te": [2.23, 2.25, 2.25, 2.28], "Mo": [3.48, 3.52]}, "guest_off_its_site_Å": 0.95, "largest_move_of_a_host_atom_Å": 0.94, "the_cell's_moment_μB": 2, "moment_on_the_guest_μB": 0.02, "highest_filled_orbital": {"eV": 0.24, "percent_on_the_guest": 1}, "lowest_empty_orbital": {"eV": 1.05, "percent_on_the_guest": 1}}, "-2": {"is_settled": false, "nearest_atoms_Å": {"Te": [2.22, 2.25, 2.25, 2.31], "Mo": [3.47, 3.47]}, "guest_off_its_site_Å": 0.89, "largest_move_of_a_host_atom_Å": 0.85, "the_cell's_moment_μB": 1, "moment_on_the_guest_μB": 0.0, "highest_filled_orbital": {"eV": 0.58, "percent_on_the_guest": 1}, "lowest_empty_orbital": {"eV": 1.36, "percent_on_the_guest": 1}}}}, "DD-RSH-CAM": {"moments_and_shares": "Hirshfeld's and Voronoi's, in our DFT code", "nearest_atoms_of_the_replaced_atom_Å": {"Te": [2.7, 2.7, 2.71, 2.71, 2.71, 2.71]}, "by_charge": {"0": {"is_settled": false, "nearest_atoms_Å": {"Te": [2.24, 2.25, 2.25, 2.29], "Mo": [3.48, 3.51]}, "guest_off_its_site_Å": 0.98, "largest_move_of_a_host_atom_Å": 0.99, "the_cell's_moment_μB": 1, "moment_on_the_guest_μB": 0.01, "highest_filled_orbital": {"eV": -0.02, "percent_on_the_guest": 1}, "lowest_empty_orbital": {"eV": 0.74, "percent_on_the_guest": 1}}, "-1": {"is_settled": false, "nearest_atoms_Å": {"Te": [2.24, 2.26, 2.26, 2.29], "Mo": [3.48, 3.51]}, "guest_off_its_site_Å": 0.95, "largest_move_of_a_host_atom_Å": 0.93, "the_cell's_moment_μB": 2, "moment_on_the_guest_μB": 0.01, "highest_filled_orbital": {"eV": 0.25, "percent_on_the_guest": 1}, "lowest_empty_orbital": {"eV": 0.99, "percent_on_the_guest": 1}}, "-2": {"is_settled": false, "nearest_atoms_Å": {"Te": [2.23, 2.26, 2.26, 2.32], "Mo": [3.48, 3.48]}, "guest_off_its_site_Å": 0.9, "largest_move_of_a_host_atom_Å": 0.85, "the_cell's_moment_μB": 1, "moment_on_the_guest_μB": 0.0, "highest_filled_orbital": {"eV": 0.53, "percent_on_the_guest": 1}, "lowest_empty_orbital": {"eV": 1.28, "percent_on_the_guest": 1}}}}}, "structure": {"host": {"relaxed_in": "r²SCAN+rVV10", "relaxed_by": "our DFT code", "cell": {"a": 3.542, "c": 14.181}, "sites": [["Mo", "2c", "1/3", "2/3", 0.25], ["Te", "4f", "1/3", "2/3", 0.6235]], "starting_structure": "a measured one from the Crystallography Open Database"}, "defect_in_r²SCAN+rVV10": {"supercell_vectors_Å": [[10.627, 0.0, 0.0], [5.313, 9.203, 0.0], [0.0, 0.0, 14.181]], "the_16_nearest_atoms_from_the_guest_by_charge_Å": {"+1": [["Te", -1.7, -0.99, -1.08], ["Te", 1.93, -0.96, -0.67], ["Te", 0.14, 2.16, -0.67], ["Te", -0.94, -0.55, 2.05], ["Mo", -3.36, 0.21, 0.87], ["Mo", -1.49, -3.02, 0.87], ["Te", 0.16, 2.37, 2.82], ["Te", 2.13, -1.04, 2.82], ["Mo", -1.71, 3.36, 1.01], ["Mo", 2.05, -3.17, 1.0], ["Mo", 1.96, 3.29, 1.08], ["Mo", 3.84, 0.04, 1.08], ["Te", -3.35, 2.22, -0.88], ["Te", 0.25, -4.02, -0.88], ["Te", 3.71, 2.14, -0.68], ["Te", 0.25, 0.14, -4.38]], "0, not settled": [["Te", -1.7, -0.99, -1.08], ["Te", 1.92, -0.96, -0.69], ["Te", 0.13, 2.14, -0.69], ["Te", -0.93, -0.54, 2.03], ["Mo", -3.36, 0.19, 0.88], ["Mo", -1.5, -3.01, 0.88], ["Te", 2.11, -1.04, 2.82], ["Te", 0.15, 2.34, 2.82], ["Mo", -1.69, 3.3, 1.0], ["Mo", 2.01, -3.12, 1.0], ["Mo", 1.93, 3.28, 1.07], ["Mo", 3.82, 0.02, 1.07], ["Te", -3.38, 2.21, -0.86], ["Te", 0.23, -4.04, -0.87], ["Te", 3.66, 2.11, -0.69], ["Te", 0.24, 0.13, -4.37]], "-1, not settled": [["Te", -1.66, -0.97, 1.14], ["Te", 1.94, -0.92, 0.72], ["Te", 0.18, 2.14, 0.72], ["Te", -0.98, -0.57, -2.03], ["Mo", -3.36, 0.18, -0.78], ["Mo", -1.5, -3.01, -0.78], ["Te", 2.15, -0.98, -2.77], ["Te", 0.23, 2.36, -2.77], ["Mo", -1.61, 3.33, -0.95], ["Mo", 2.07, -3.07, -0.94], ["Mo", 1.99, 3.33, -0.98], ["Mo", 3.89, 0.05, -0.98], ["Te", -3.3, 2.24, 0.92], ["Te", 0.29, -3.99, 0.92], ["Te", 3.73, 2.15, 0.77], ["Te", 0.31, 0.11, 4.43]], "-2": [["Te", -1.65, -0.96, 1.16], ["Te", 1.93, -0.91, 0.74], ["Te", 0.18, 2.14, 0.75], ["Te", -1.01, -0.58, -2.0], ["Mo", -1.53, -3.01, -0.75], ["Mo", -3.38, 0.16, -0.75], ["Te", 2.14, -0.95, -2.73], ["Te", 0.24, 2.34, -2.74], ["Mo", 2.04, -3.04, -0.91], ["Mo", -1.59, 3.31, -0.92], ["Mo", 1.95, 3.39, -0.95], ["Mo", 3.92, 0.0, -0.94], ["Te", -3.31, 2.24, 0.93], ["Te", 0.28, -4.0, 0.94], ["Te", 3.68, 2.13, 0.78], ["Te", 0.23, 0.17, 4.45]]}}}, "notes": {"on all the methods": ["Charges from +1 to −3 were calculated, in a supercell of 54 atoms whose images lie 10.6 Å apart. There, at one mean-value k-point, away from Γ, VASP relaxed 105 defect structures with PBEsol, and then, with r²SCAN+rVV10, the best at each charge that the defect held. A relaxation stops, often at its first step in the second functional, once it is predicted to gain under 4 meV more in the first or 8 meV in the second (16 after its first step), and that gain is counted. One that runs out of steps may have up to 50 meV left. The size correction (after Kumagai and Oba) uses a static permittivity of 9 to 20 by axis. That correction takes the crystal as uniform, and served for the search's comparisons of sites, structures and spins in PBEsol and r²SCAN+rVV10, and for relaxation energies. For the formation energies and levels it was then replaced, in each functional and supercell, by a like correction for a Gaussian charge in a stack of dielectric slabs, one for each layer, with 0.5 Å of vacuum between them and the same overall permittivities. That includes a dipole across the nearest gap between layers, whose size was matched to the far atoms' potentials. None of the tests against measurements used the slabs. Of the structures in PBEsol, 60 began from random distortions, at charges of +1, 0, −1, −2 and −3. Where PBEsol left other forms near the best there, the lowest few were relaxed in r²SCAN+rVV10 too. Last, four in PBEsol began from the best structure of a nearby charge. That stage, with its finds carried to nearby charges, lowered the first supercell's own state by 0.11 eV at −1. Since the first supercell's size can decide between close structures, four more of them, at charges of +1 and −2, were relaxed in r²SCAN+rVV10 in a larger one too. So was one that came of relaxing a winner's structure at a nearby charge in the first supercell, at a charge of −3. For the charge −2 such a structure lies 0.11 eV (10% of HSE06's gap) below the earlier choice there, and 0.05 eV below it in the first supercell. It takes that one's place in both cells. For the charge −3 such a structure lies 0.17 eV (14% of HSE06's gap) below the earlier choice there, and about level with it in the first supercell. It began from a structure that had won at −2, and takes the earlier one's place in both cells. A structure that was replaced didn't go on to the hybrids, in which it could be the lower.", "Only the nearest neighbours are listed, so longer bonds may be left out.", "Every value leaves out spin–orbit coupling, which in r²SCAN+rVV10 hardly changes the host's gap.", "The host was relaxed with its symmetry kept. On a coarser k-mesh that both codes took, VASP's gap with the supercell's PAW files differs from our DFT code's in HSE06 by −0.004 eV (−0.3%), and in DD-RSH-CAM by +0.008 eV (+0.7%).", "DD-RSH-CAM's share of exact exchange comes from the electronic permittivity in r²SCAN, and wasn't made self-consistent. Fitted to the screening in the random-phase approximation on r²SCAN's bands, its inverse range is 1.32 Å⁻¹.", "The search can still miss a lower structure. In 91 settled defects of a random sample, twelve further random starting structures at each charge that they held lowered the least energy at some Fermi level by over 0.1 eV in 11, in r²SCAN's first supercell. The median of those falls was 0.4 eV (17% of the gap), and the largest 1.9 eV. Counting unstable charges too, 27 of 424 states fell by over 0.1 eV. This record's values include no such further random structures.", "At a charge of −1, the stage with random starts replaced the search's earlier state, for a gain of under 0.5 eV. That earlier state didn't go on to any larger supercell or hybrid, where it could be the lower. ", "To scale any error here, 0.1 eV is 8.4% of this crystal's gap in HSE06. The tests and other runs of ours that the methods' notes cite mostly used earlier builds of the programs."], "on r²SCAN+rVV10": ["Aligned by the mean electrostatic potential, HSE06's valence-band top lies 0.25 eV below r²SCAN+rVV10's, and its conduction-band bottom 0.08 eV above r²SCAN+rVV10's, whose gap is 0.86 eV with the supercell's settings. Unless it is said below, a deep level stays put while those edges move, so its depth changes by that edge's shift.", "With r²SCAN+rVV10, VASP also relaxed the states that are stable or nearly so in a larger supercell, of 114 atoms whose images lie 15.4 Å apart, and corrected them likewise. That changed their energies by +0.33 eV at +1, +0.06 eV at 0, −0.08 eV at −1, −0.10 eV at −2, −0.24 eV at −2 with the hole trapped and −0.19 eV at −3. In that cell they and the perfect crystal were last relaxed with four k-points in place of one, which by itself changed their energies by up to 0.02 eV, except that a state with a trapped or a widely spread carrier kept one, and takes that change from a state without it. The results include those changes, while the structures and the relaxation that follows a capture are the first cell's. Any other charge takes the change of the nearest one that was repeated without a trapped carrier, or of that one's earlier structure where the larger cell chose another. Counting from the valence-band top, and with the structures that the larger cell chose, the first cell alone gave (+1/0) at 0.39 eV; (0/−1) at 0.72 eV; (−1/−2) at 0.91 eV. A still larger cell might move (+1/0) and (0/−1) by up to as much again, either way.", "At a charge of −1, with two unpaired electrons and 78% of the atoms' spin on six Mo, it has 4 Te at 2.23 to 2.32 Å, where Mo had 6 Te at 2.72 Å (of which 2 Te are now 3.64 Å away), and lies 0.9 Å off the site, and one Te atom has moved 0.9 Å towards the defect's site. At a charge of 0, with one unpaired electron and 79% of the atoms' spin on three Mo, it has 4 Te at 2.24 to 2.30 Å, where Mo had 6 Te at 2.72 Å (of which 2 Te are now 3.67 Å away), and lies 1.0 Å off the site, and one Te atom has moved 1.0 Å towards the defect's site. At a charge of −2, with one unpaired electron and 78% of the atoms' spin on five Mo, it has 4 Te at 2.23 to 2.32 Å, where Mo had 6 Te at 2.72 Å (of which 2 Te are now 3.61 Å away), and lies 0.9 Å off the site, and one Te atom has moved 0.9 Å towards the defect's site. At a charge of +1, it has 4 Te at 2.24 to 2.32 Å, where Mo had 6 Te at 2.72 Å (of which 2 Te are now 3.68 Å away), and lies 1.0 Å off the site, and one Te atom has moved 0.9 Å towards the defect's site.", "At a charge of 0 the defect can capture an electron from the conduction-band bottom, which frees 0.60 eV. The atoms then move, by 3.4 amu^½ Å in mass-weighted distance, and give 0.08 eV to phonons, so the emission peaks at 0.53 eV. They relax too little within the cell for the phonons' energy to be told from noise, but by a classical estimate the band is 0.15 eV wide at half its height at 300 K. As it came, that energy is 18 meV, for a Huang–Rhys factor of 4.2, which is only for information. The two states' parabolas cross 0.92 eV up, which is the classical barrier to capture without light. Any error in HSE06's gap passes into these energies. With so little relaxation the barrier can't be told from noise either. In our tests of an earlier version of this method in GaN, emission peaks were 0.15 to 0.9 eV too low, or 4 to 26% of its gap. This capture's relaxation rests on one k-point in the first supercell, and has no usable check on more. ", "Each layer's mean position in its plane was held, since in a supercell one defect can make whole layers slide, as it couldn't in a large crystal. The spin isn't settled, since in the first supercell, with three unpaired electrons the charge of 0 lies only about 0.10 eV higher than with one; and with no unpaired electrons the charge of −1 lies only about 0.01 eV higher than with two. No sure result came of the search for a distortion that traps a hole at a charge of −3, so a lower state at a charge of −2 may have been missed.", "The level (+1/0) lies inside r²SCAN's own valence band, and would leave the gap if it moved with that edge to HSE06's.", "The chemical potentials rest on energies at 0 K in r²SCAN+rVV10, by our DFT code, of the elements, the host and any competing phases, each relaxed within its symmetry and searched for lower magnetic states in small cells. Those phases were picked from lists of known and predicted crystals by earlier calculations and learned potentials' estimates, so one may have been missed. Unmeasured cells that seem to be only the host with a little of the guest weren't counted.", "This B has no valence electron left to give once the defect's charge is −1, so at +1 the further holes are on the host's atoms."], "on HSE06": ["Our DFT code then relaxed the perfect cell and nine of the defect's structures in HSE06, on the same lattice but without dispersion forces. The perfect cell's atoms moved by up to 0.02 Å, which gained 0.15 eV, and the defect's structures were given the same moves beforehand. The valence-band top and the gap of 1.21 eV are HSE06's by our DFT code for the crystal's own cell, whose atoms were relaxed likewise, but on a k-mesh and with its symmetry kept. That widened the gap by 0.02 eV.", "At each structure's end our DFT code searched for a lower electronic state, with the net spin free. The atoms were held in that search, so it can miss a state that is lower only once they have moved. At a charge of −3 it found a state 0.13 eV lower, with a net moment of 0.0 μB, which isn't counted, since the host's atoms take moments in it.", "With r²SCAN+rVV10, VASP also relaxed the states that are stable or nearly so in a larger supercell, of 114 atoms whose images lie 15.4 Å apart, and corrected them likewise. That changed their energies by +0.33 eV at +1, +0.06 eV at 0, −0.08 eV at −1, −0.10 eV at −2 and −0.19 eV at −3. In that cell they and the perfect crystal were last relaxed with four k-points in place of one, which by itself changed their energies by up to 0.02 eV, except that a state with a trapped or a widely spread carrier kept one, and takes that change from a state without it. HSE06 wasn't run in that cell, and its energies at those charges are given the same changes. A still larger cell might move a level by up to as much again, either way. Any other charge takes the change of the nearest one that was repeated without a trapped carrier, or of that one's earlier structure where the larger cell chose another. Where its own hole is spread and not trapped, that state takes the change of the one without it.", "As the Fermi level rises through the gap, the defect's charge seems to go from 0 to −1, then −2. (0/−1) isn't settled, and came out 0.35 eV above the valence-band top and 0.86 eV below the conduction-band bottom. (−1/−2) isn't settled, and came out 0.77 eV above the valence-band top and 0.44 eV below the conduction-band bottom. No positive state was found to be stable in the gap (though the crossing (+1/0) lies only 0.11 eV inside the valence band).", "Counting from the valence-band top, the study from r²SCAN+rVV10's energies, in HSE06's gap of 1.19 eV on r²SCAN's structure, has (+1/0) at 0.12 eV; (0/−1) at 0.59 eV; (−1/−2) at 0.89 eV.", "At a charge of −1, with two unpaired electrons and 82% of the atoms' spin on six Mo, it has 4 Te at 2.23 to 2.28 Å, where Mo had 6 Te at 2.71 Å (of which 2 Te are now 3.64 Å away), and lies 1.0 Å off the site, and one Te atom has moved 0.9 Å towards the defect's site. At a charge of 0, with one unpaired electron and 69% of the atoms' spin on five Mo, it has 4 Te at 2.23 to 2.28 Å, where Mo had 6 Te at 2.71 Å (of which 2 Te are now 3.67 Å away), and lies 1.0 Å off the site, and one Te atom has moved 1.0 Å towards the defect's site. At a charge of −2, with one unpaired electron and 87% of the atoms' spin on six Mo, it has 4 Te at 2.22 to 2.31 Å, where Mo had 6 Te at 2.71 Å (of which 2 Te are now 3.61 Å away), and lies 0.9 Å off the site, and one Te atom has moved 0.8 Å towards the defect's site.", "The defect's own relaxation in HSE06 gained 0.01 eV at +1, 0.04 eV at 0, 0.14 eV at −1, 0.11 eV at −2 and 0.01 eV at −3.", "The following capture's numbers are only for information, and aren't settled, since its level isn't. At a charge of 0 the defect can capture an electron from the conduction-band bottom, which frees 0.86 eV. The atoms then move, by 4.6 amu^½ Å in mass-weighted distance, and give 0.17 eV to phonons, so the emission peaks at 0.69 eV. By the forces that set off that motion, the phonons' mean energy is 12 meV, and so the Huang–Rhys factor is 14. That makes the band 0.11 eV wide at half its height in the cold, and 0.22 eV at 300 K. The two states' parabolas cross 0.70 eV up, which is the classical barrier to capture without light. Any error in HSE06's gap passes into these energies.", "Each layer's mean position in its plane was held, since in a supercell one defect can make whole layers slide, as it couldn't in a large crystal. No sure result came of the search for a distortion that traps a hole at a charge of −3, so a lower state at a charge of −2 may have been missed."], "on DD-RSH-CAM": ["Our DFT code then relaxed the perfect cell and nine of the defect's structures in DD-RSH-CAM, on the same lattice but without dispersion forces. The perfect cell's atoms moved by up to 0.02 Å, which gained 0.10 eV, and the defect's structures were given the same moves beforehand. The valence-band top and the gap of 1.14 eV are DD-RSH-CAM's by our DFT code for the crystal's own cell, whose atoms were relaxed likewise, but on a k-mesh and with its symmetry kept. That widened the gap by 0.01 eV. DD-RSH-CAM's share of exact exchange falls from 100% at short range to 6% at long range, which is the inverse of the crystal's electronic permittivity, and is half way between at 0.4 Å. Where a band edge is made of d levels whose shell isn't full, DD-RSH-CAM's gap can be far too wide: by 1 to 3 eV in the monoxides from MnO to NiO (Liu et al., 2020, J. Phys.: Condens. Matter 32, 015502). In our tests it is 0.7 eV too wide in TiO₂, whose shell is empty, and in LiCoO₂, whose cobalt has no moment, it is 6.5 eV where HSE06 gives 4.2.", "At each structure's end our DFT code searched for a lower electronic state, with the net spin free. The atoms were held in that search, so it can miss a state that is lower only once they have moved. At a charge of +1 it found a state 0.04 eV lower, with a net moment of 0.0 μB, which isn't counted, since the host's atoms take moments in it. At a charge of −3 it found a state 0.18 eV lower, with a net moment of 0.0 μB, which isn't counted, since the host's atoms take moments in it.", "With r²SCAN+rVV10, VASP also relaxed the states that are stable or nearly so in a larger supercell, of 114 atoms whose images lie 15.4 Å apart, and corrected them likewise. That changed their energies by +0.33 eV at +1, +0.06 eV at 0, −0.08 eV at −1, −0.10 eV at −2 and −0.19 eV at −3. In that cell they and the perfect crystal were last relaxed with four k-points in place of one, which by itself changed their energies by up to 0.02 eV, except that a state with a trapped or a widely spread carrier kept one, and takes that change from a state without it. DD-RSH-CAM wasn't run in that cell, and its energies at those charges are given the same changes. A still larger cell might move a level by up to as much again, either way. Any other charge takes the change of the nearest one that was repeated without a trapped carrier, or of that one's earlier structure where the larger cell chose another. Where its own hole is spread and not trapped, that state takes the change of the one without it.", "As the Fermi level rises through the gap, the defect's charge seems to go from 0 to −1, then −2. (0/−1) isn't settled, and came out 0.32 eV above the valence-band top and 0.82 eV below the conduction-band bottom. (−1/−2) isn't settled, and came out 0.75 eV above the valence-band top and 0.39 eV below the conduction-band bottom. No positive state was found to be stable in the gap (though the crossing (+1/0) lies only 0.13 eV inside the valence band).", "Counting from the valence-band top, the study from r²SCAN+rVV10's energies, in HSE06's gap of 1.2 eV, has (+1/0) at 0.12 eV; (0/−1) at 0.59 eV; (−1/−2) at 0.89 eV. That puts (+1/0) 1.07 eV, (0/−1) 0.60 eV and (−1/−2) 0.30 eV below HSE06's conduction-band bottom.", "At a charge of −1, with two unpaired electrons and 83% of the atoms' spin on six Mo, it has 4 Te at 2.24 to 2.29 Å, where Mo had 6 Te at 2.71 Å (of which 2 Te are now 3.64 to 3.66 Å away), and lies 0.9 Å off the site, and one Te atom has moved 0.9 Å towards the defect's site. At a charge of 0, with one unpaired electron and 65% of the atoms' spin on three Mo, it has 4 Te at 2.24 to 2.29 Å, where Mo had 6 Te at 2.71 Å (of which 2 Te are now 3.68 Å away), and lies 1.0 Å off the site, and one Te atom has moved 1.0 Å towards the defect's site. At a charge of −2, with one unpaired electron and 86% of the atoms' spin on six Mo, it has 4 Te at 2.23 to 2.32 Å, where Mo had 6 Te at 2.71 Å (of which 2 Te are now 3.61 Å away), and lies 0.9 Å off the site, and one Te atom has moved 0.8 Å towards the defect's site.", "The defect's own relaxation in DD-RSH-CAM gained 0.01 eV at +1, 0.04 eV at 0, 0.15 eV at −1, 0.13 eV at −2 and 0.01 eV at −3.", "The following capture's numbers are only for information, and aren't settled, since its level isn't. At a charge of 0 the defect can capture an electron from the conduction-band bottom, which frees 0.82 eV. The atoms then move, by 4.3 amu^½ Å in mass-weighted distance, and give 0.19 eV to phonons, so the emission peaks at 0.64 eV. By the forces that set off that motion, the phonons' mean energy is 13 meV, and so the Huang–Rhys factor is 14. That makes the band 0.12 eV wide at half its height in the cold, and 0.23 eV at 300 K. The two states' parabolas cross 0.55 eV up, which is the classical barrier to capture without light. Any error in DD-RSH-CAM's gap passes into these energies.", "Each layer's mean position in its plane was held, since in a supercell one defect can make whole layers slide, as it couldn't in a large crystal. No sure result came of the search for a distortion that traps a hole at a charge of −3, so a lower state at a charge of −2 may have been missed."]}, "run_times": ["HSE06 single point, with a search for lower states, in our DFT code, 2 runs (54 atoms): 699 to 749 s each on 8 vCPUs (AMD EPYC).", "HSE06 relaxation, with a search for lower states, in our DFT code, 11 runs (54 atoms): 584 to 8,556 s each on 8 vCPUs (AMD EPYC, Intel Xeon).", "HSE06 band edges of the host in our DFT code (6 atoms): 5 s on 16 vCPUs (AMD EPYC).", "HSE06 relaxation of the host's own cell in our DFT code (6 atoms): 12 s on 8 vCPUs (AMD EPYC).", "HSE06 band edges of the host in our DFT code (6 atoms): 23 s on 8 vCPUs (Intel Xeon).", "DD-RSH-CAM single point, with a search for lower states, in our DFT code, 2 runs (54 atoms): 1,652 to 1,965 s each on 8 vCPUs (Intel Xeon).", "DD-RSH-CAM relaxation, with a search for lower states, in our DFT code, 11 runs (54 atoms): 336 to 11,103 s each on 8 vCPUs (AMD EPYC, Intel Xeon).", "DD-RSH-CAM band edges of the host in our DFT code (6 atoms): 8 s on 16 vCPUs (AMD EPYC).", "DD-RSH-CAM relaxation of the host's own cell in our DFT code (6 atoms): 12 s on 8 vCPUs (AMD EPYC).", "DD-RSH-CAM band edges of the host in our DFT code (6 atoms): 22 s on 8 vCPUs (Intel Xeon).", "HSE06 single point of a reference in our DFT code, 2 runs (1 to 12 atoms): 11 to 18 s each on 8 vCPUs (AMD EPYC).", "r²SCAN+rVV10 single point, with a search for lower states, in our DFT code, 5 runs (54 atoms): 156 to 1,290 s each on 8 vCPUs (AMD EPYC, Intel Xeon).", "r²SCAN+rVV10 single point of a reference in our DFT code, 2 runs (1 to 12 atoms): 3 to 4 s each on 8 vCPUs (AMD EPYC).", "G₀W₀ of the host in our DFT code (6 atoms): 19 s on 16 vCPUs (AMD EPYC).", "G₀W₀ of a doped supercell in our DFT code (54 atoms): 200 s on 16 vCPUs (Intel Xeon)."]}